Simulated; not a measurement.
{"material": "amorphous SiO₂/largely crystalline HfO₂ with an oxide layer of 50% W and 50% Zr, at 10.9×10¹⁴ cations/cm²", "family": "thinner and thicker dipole layers between amorphous silica and largely crystalline hafnia", "design": {"dopant": "Zr", "codopant": "W", "share": 50, "cations": 12}, "added_cations_1e14_per_cm2": {"W": 5.44, "Zr": 5.44}, "method": "Learned potentials made this structure. NEP89 quenched the two films, and PET-MAD relaxed them, and then, with every mass set to 25 u, melted the middle of the stack at 5000 K, held it at 3200 K for 4.5 ps, cooled it to 1400 K in 9 ps and then to 100 K, and relaxed it. r²SCAN at 500 eV (PAW, Γ point, dipole correction) then relaxed it for up to 12 steps, towards 0.12 eV/Å. Atoms tagged 0 stayed where the potentials put them, and those tagged 2 moved as one body. The undoped stacks' and crystalline oxides' values were calculated beforehand in the DFT code, with the same PAW files. A threshold shift is the vacuum step of a blank, which is the same stack with a layer of HfO₂, less this stack's. The blank's layer has as many cations as this one. What HSE06 adds to the blank is taken from a blank with eight. No cell was tested for whether bonds still join the silica to the hafnia.", "check_against_measurements": "At this dose the method failed its check. With La, Al and Y, mean shifts from the blank were 0.37 V off, where predicting no shift gives 0.29, though the three came out in the measured order. From the stack with no layer, which wasn't the check's zero, they were 0.20 V off. The measured values were interpolated or scaled from other doses, and the other elements and quantities are unchecked at this one. No measured shift was compared for W. No measured shift was compared for Zr.", "limits": "There is no silicon channel, gate metal or fixed charge, and the layer was put at the interface by hand. The potentials have no explicit long-range electrostatics. PET-MAD's energies favour large dipoles more than r²SCAN's do, so it probably exaggerates differences between layers. The slab's free faces can set its gap. The melt's height is fixed by an assumed volume for each oxide, which the added thickness mostly repeats.", "note": "This is one small glass. Its step scatters from glass to glass by 0.6 to 1.2 V, depending on the layer, so only the mean of many is a prediction. A state's shares are as the DFT code divides it among the atoms, and another division would give other shares.", "zero_of_the_shifts": "The blank only adds HfO₂ to HfO₂, which should shift nothing, yet its vacuum step lies 0.41 ± 0.05 V from that of the stack with no layer, for an unknown cause. So the zero of these shifts is unsure by about that much, and those from the blank were mostly more negative than the measured ones. This layer's mean shift is negative from the blank and positive from the stack with no layer, so the calculation doesn't show which way it moves a threshold.", "threshold_shift_of_all_cells_V": {"mean": -0.16, "standard_error": 0.068, "cells": 128, "mean_from_the_stack_with_no_layer": 0.25}, "r2SCAN": {"vacuum_step_hafnia_less_silica_eV": -2.623, "slab_gap_eV": 2.117, "highest_filled_state_shares": {"O": 0.95, "Si": 0.05, "Hf": 0.0, "W": 0.0, "Zr": 0.01}, "lowest_empty_state_shares": {"O": 0.38, "Si": 0.0, "Hf": 0.05, "W": 0.57, "Zr": 0.01}, "threshold_shift_V": 0.64, "largest_force_left_eV_per_angstrom": 0.084, "dopants": {"W": {"effective_coordination_number": 4.43, "oxygen_bond_angstrom": 1.836, "share_of_its_oxygens_on_Si": 0.0, "share_of_its_oxygens_on_Hf": 0.48}, "Zr": {"effective_coordination_number": 5.16, "oxygen_bond_angstrom": 2.065, "share_of_its_oxygens_on_Si": 0.34, "share_of_its_oxygens_on_Hf": 0.48}}, "Si_O_Si_bridges": 43, "oxygens_on_one_Si": 9, "O_O_bonds": 0}, "structure_from_the_learned_potentials": {"cell_angstrom": [10.5, 10.5, 32.0], "elements": "O Si O O O O O O O O O O O Si Si Si O O Si Si O O O O Si Si O Si Si O Si O Si O O O O Si O Si Si O O O Si O O O O O Si O O O O O O O Si O Si O Si O O Si Si Si Si O O O Hf O O Hf Hf O O O O O O O O O O O O Hf O O O Hf O Hf O O O O O O Hf O Hf O O Hf Hf Hf O O Hf O O O Hf Hf O O O O Hf O Hf Hf O Hf O Hf O Hf O O Hf Hf O O O Hf O O O Hf W O O O O Zr O O O W Zr O O O O O O O Zr O O O W O O O O O W Zr O W O O Zr W O O Zr O O O", "tags": "011001110001000011001101111100011001001110000010100101100001111000110011111211222221112122211112112122211122112122221122112121221122211222111212111111111111111111111111111111111111111111", "positions_angstrom": [[9.02, 7.674, 6.187], [9.751, 7.183, 11.455], [0.899, 7.27, 10.774], [6.569, 7.898, 8.797], [5.704, 0.952, 7.838], [2.146, 8.808, 12.708], [9.44, 5.87, 12.234], [2.793, 1.518, 10.008], [7.184, 9.766, 6.249], [5.627, 4.313, 5.621], [6.888, 3.154, 7.506], [3.344, 3.148, 11.945], [9.786, 10.264, 6.146], [10.114, 6.482, 6.525], [3.222, 9.884, 6.467], [6.782, 3.162, 5.877], [9.04, 9.202, 14.711], [9.954, 8.513, 12.346], [4.653, 4.762, 6.886], [9.652, 3.538, 6.161], [5.67, 6.094, 10.506], [1.366, 4.796, 12.688], [3.261, 10.345, 8.019], [5.915, 2.777, 9.855], [5.568, 5.592, 12.063], [2.29, 6.53, 9.962], [1.656, 9.776, 10.188], [9.52, 9.748, 13.256], [9.175, 4.836, 8.783], [6.327, 1.685, 5.387], [5.993, 0.391, 6.315], [7.296, 9.944, 10.383], [2.009, 8.571, 11.152], [0.166, 2.249, 6.02], [3.303, 5.57, 6.462], [6.968, 7.234, 16.06], [5.41, 5.811, 7.852], [2.508, 6.942, 6.879], [3.242, 7.666, 10.652], [6.68, 2.839, 11.312], [7.811, 8.711, 9.489], [2.224, 7.022, 8.472], [3.272, 8.268, 6.387], [9.987, 6.098, 8.117], [8.67, 9.215, 6.677], [1.891, 0.118, 5.846], [8.698, 7.642, 10.333], [4.352, 3.371, 7.723], [1.026, 7.654, 15.517], [10.084, 5.055, 5.715], [0.534, 0.724, 6.549], [10.093, 4.52, 10.038], [1.067, 7.062, 6.168], [0.806, 2.295, 11.557], [8.635, 0.317, 12.489], [8.748, 9.251, 8.299], [8.274, 3.358, 5.306], [9.363, 3.619, 7.745], [5.638, 2.512, 8.312], [6.294, 1.38, 11.944], [7.128, 0.015, 11.901], [6.424, 10.034, 15.632], [2.788, 4.662, 12.007], [4.597, 10.316, 5.747], [0.81, 0.624, 8.179], [6.348, 6.304, 9.052], [2.357, 1.948, 11.539], [2.031, 10.189, 13.545], [2.168, 0.381, 9.068], [7.698, 5.417, 9.047], [6.527, 9.378, 12.833], [0.818, 0.48, 18.932], [0.246, 7.655, 21.352], [8.666, 9.219, 20.859], [1.956, 6.622, 21.134], [1.983, 0.798, 26.262], [1.982, 10.476, 22.64], [0.211, 6.175, 22.875], [3.732, 7.196, 26.694], [3.732, 10.003, 26.634], [7.231, 10.005, 26.642], [7.234, 1.947, 26.692], [3.733, 4.754, 26.639], [7.179, 8.919, 22.957], [7.323, 2.912, 19.223], [3.716, 6.165, 22.873], [8.972, 4.801, 24.686], [5.431, 1.294, 21.047], [8.981, 7.522, 24.878], [8.982, 0.8, 26.264], [5.481, 10.049, 24.68], [6.781, 7.92, 19.01], [4.683, 8.472, 17.172], [5.482, 10.364, 22.55], [0.181, 8.958, 22.911], [1.983, 6.048, 26.266], [7.23, 6.222, 22.804], [5.456, 6.574, 21.097], [8.971, 10.049, 24.68], [0.199, 3.66, 22.943], [7.23, 4.756, 26.648], [5.481, 4.8, 24.685], [5.484, 0.799, 26.266], [3.993, 5.611, 12.52], [5.478, 5.121, 22.594], [3.797, 8.942, 23.016], [3.732, 1.944, 26.692], [0.233, 3.385, 25.166], [0.331, 2.531, 21.233], [1.961, 5.109, 22.588], [1.98, 4.796, 24.684], [6.408, 6.526, 13.061], [3.734, 8.634, 25.163], [1.983, 2.27, 24.874], [5.483, 7.521, 24.881], [1.98, 10.045, 24.679], [3.729, 7.645, 21.42], [8.965, 5.147, 22.593], [0.23, 10.004, 26.632], [0.233, 7.196, 26.692], [2.02, 1.346, 21.079], [9.144, 1.193, 20.779], [0.233, 8.633, 25.162], [6.088, 10.447, 18.302], [7.232, 3.39, 25.169], [8.974, 10.401, 22.542], [7.234, 7.198, 26.694], [3.733, 3.385, 25.166], [0.198, 1.003, 22.763], [3.128, 8.007, 15.855], [0.234, 1.945, 26.691], [8.981, 6.05, 26.269], [5.485, 2.272, 24.88], [0.346, 8.596, 19.559], [7.185, 7.674, 21.301], [5.484, 6.049, 26.27], [8.983, 2.273, 24.878], [0.231, 4.754, 26.637], [8.395, 0.804, 17.964], [9.439, 10.202, 19.206], [3.732, 3.664, 23.062], [1.982, 7.519, 24.876], [3.75, 0.989, 22.894], [7.232, 8.639, 25.166], [9.864, 2.586, 15.667], [2.73, 0.812, 12.676], [0.815, 5.994, 18.116], [0.679, 3.982, 16.117], [8.99, 6.676, 21.092], [10.053, 3.874, 11.898], [2.576, 5.048, 10.367], [2.054, 3.805, 21.06], [9.42, 8.936, 17.426], [0.894, 5.801, 16.423], [8.331, 7.162, 17.319], [6.039, 4.053, 12.149], [0.322, 1.144, 16.107], [0.416, 10.465, 13.746], [2.728, 6.05, 16.158], [7.275, 0.976, 22.719], [2.163, 9.208, 21.075], [9.583, 6.209, 16.106], [7.097, 2.51, 21.288], [8.877, 3.881, 20.992], [1.944, 9.016, 17.452], [8.258, 1.64, 15.513], [8.797, 3.829, 18.831], [8.267, 3.028, 11.347], [9.896, 3.011, 13.988], [10.432, 3.163, 19.218], [3.657, 10.47, 19.088], [4.38, 7.97, 14.429], [5.241, 8.953, 18.797], [3.741, 2.485, 21.438], [5.42, 3.787, 21.082], [6.953, 0.848, 16.678], [3.603, 8.032, 19.381], [5.812, 2.111, 16.688], [6.3, 8.071, 14.293], [2.058, 9.658, 19.126], [8.86, 3.558, 17.03], [2.379, 9.856, 15.084], [0.203, 9.47, 15.871], [5.451, 9.104, 20.898], [8.412, 5.577, 18.719], [7.222, 3.683, 23.001]]}, "structure_after_r2SCAN": {"cell_angstrom": [10.5, 10.5, 32.0], "elements": "O Si O O O O O O O O O O O Si Si Si O O Si Si O O O O Si Si O Si Si O Si O Si O O O O Si O Si Si O O O Si O O O O O Si O O O O O O O Si O Si O Si O O Si Si Si Si O O O Hf O O Hf Hf O O O O O O O O O O O O Hf O O O Hf O Hf O O O O O O Hf O Hf O O Hf Hf Hf O O Hf O O O Hf Hf O O O O Hf O Hf Hf O Hf O Hf O Hf O O Hf Hf O O O Hf O O O Hf W O O O O Zr O O O W Zr O O O O O O O Zr O O O W O O O O O W Zr O W O O Zr W O O Zr O O O", "tags": "011001110001000011001101111100011001001110000010100101100001111000110011111211222221112122211112112122211122112122221122112121221122211222111212111111111111111111111111111111111111111111", "positions_angstrom": [[9.02, 7.674, 6.187], [9.693, 7.215, 11.503], [0.831, 7.324, 10.815], [6.569, 7.898, 8.797], [5.704, 0.952, 7.838], [2.008, 8.878, 12.765], [9.358, 5.879, 12.239], [2.76, 1.524, 10.027], [7.184, 9.766, 6.249], [5.627, 4.313, 5.621], [6.888, 3.154, 7.506], [3.278, 3.174, 11.936], [9.786, 10.264, 6.146], [10.114, 6.482, 6.525], [3.222, 9.884, 6.467], [6.782, 3.162, 5.877], [8.851, 9.335, 14.789], [9.846, 8.48, 12.498], [4.653, 4.762, 6.886], [9.652, 3.538, 6.161], [5.67, 6.122, 10.522], [1.3, 4.801, 12.693], [3.261, 10.345, 8.019], [5.892, 2.818, 9.857], [5.506, 5.63, 12.075], [2.23, 6.578, 9.978], [1.647, 9.794, 10.204], [9.387, 9.768, 13.314], [9.175, 4.836, 8.783], [6.327, 1.685, 5.387], [5.993, 0.391, 6.315], [7.203, 9.941, 10.388], [1.955, 8.608, 11.204], [0.166, 2.249, 6.02], [3.303, 5.57, 6.462], [6.715, 7.476, 16.197], [5.41, 5.811, 7.852], [2.508, 6.942, 6.879], [3.178, 7.688, 10.717], [6.623, 2.876, 11.322], [7.787, 8.737, 9.484], [2.224, 7.022, 8.472], [3.272, 8.268, 6.387], [9.987, 6.098, 8.117], [8.67, 9.215, 6.677], [1.891, 0.118, 5.846], [8.668, 7.706, 10.377], [4.352, 3.371, 7.723], [0.797, 7.853, 15.704], [10.084, 5.055, 5.715], [0.534, 0.724, 6.549], [10.076, 4.528, 10.055], [1.067, 7.062, 6.168], [0.737, 2.301, 11.579], [8.518, 0.296, 12.485], [8.748, 9.251, 8.299], [8.274, 3.358, 5.306], [9.363, 3.619, 7.745], [5.638, 2.512, 8.312], [6.212, 1.42, 11.944], [7.01, 0.032, 11.893], [6.142, 10.26, 15.74], [2.72, 4.685, 12.003], [4.597, 10.316, 5.747], [0.81, 0.624, 8.179], [6.348, 6.304, 9.052], [2.293, 1.968, 11.543], [1.885, 10.264, 13.597], [2.168, 0.381, 9.068], [7.698, 5.417, 9.047], [6.345, 9.454, 12.87], [0.475, 0.76, 19.084], [-0.183, 8.039, 21.577], [8.364, 9.53, 21.079], [1.546, 7.012, 21.377], [1.572, 1.224, 26.488], [1.579, 10.865, 22.847], [-0.209, 6.582, 23.096], [3.321, 7.623, 26.92], [3.321, 10.43, 26.861], [6.82, 10.432, 26.868], [6.823, 2.374, 26.919], [3.322, 5.181, 26.866], [6.784, 9.331, 23.168], [6.958, 3.245, 19.427], [3.31, 6.575, 23.11], [8.561, 5.227, 24.912], [5.012, 1.683, 21.258], [8.57, 7.949, 25.105], [8.57, 1.227, 26.491], [5.07, 10.475, 24.907], [6.454, 8.287, 19.24], [4.368, 8.67, 17.399], [5.087, 10.765, 22.752], [-0.221, 9.357, 23.14], [1.572, 6.475, 26.493], [6.831, 6.623, 23.034], [5.053, 6.971, 21.334], [8.56, 10.476, 24.907], [-0.212, 4.071, 23.188], [6.819, 5.183, 26.874], [5.07, 5.227, 24.912], [5.072, 1.226, 26.492], [3.93, 5.627, 12.512], [5.073, 5.524, 22.82], [3.398, 9.355, 23.236], [3.321, 2.371, 26.918], [-0.178, 3.812, 25.393], [-0.079, 2.914, 21.474], [1.549, 5.512, 22.814], [1.569, 5.223, 24.91], [6.257, 6.598, 13.138], [3.323, 9.061, 25.39], [1.572, 2.696, 25.101], [5.072, 7.948, 25.107], [1.569, 10.472, 24.905], [3.311, 8.035, 21.657], [8.559, 5.513, 22.798], [-0.181, 10.431, 26.858], [-0.178, 7.623, 26.918], [1.609, 1.727, 21.301], [8.844, 1.487, 20.955], [-0.178, 9.06, 25.389], [5.642, 10.75, 18.392], [6.821, 3.817, 25.396], [8.595, 10.789, 22.737], [6.823, 7.625, 26.921], [3.322, 3.812, 25.392], [-0.204, 1.411, 23.021], [2.914, 8.192, 15.998], [-0.177, 2.372, 26.918], [8.57, 6.477, 26.496], [5.074, 2.699, 25.107], [0.013, 8.854, 19.702], [6.798, 8.05, 21.53], [5.072, 6.476, 26.496], [8.572, 2.7, 25.104], [-0.18, 5.181, 26.864], [7.972, 1.051, 18.176], [9.096, 10.516, 19.373], [3.326, 4.072, 23.285], [1.571, 7.946, 25.103], [3.346, 1.393, 23.112], [6.821, 9.066, 25.393], [9.591, 2.782, 15.765], [2.623, 0.857, 12.72], [0.619, 6.095, 18.319], [0.356, 4.206, 16.206], [8.58, 7.009, 21.299], [9.992, 3.888, 11.905], [2.503, 5.091, 10.379], [1.632, 4.193, 21.309], [9.134, 9.254, 17.542], [0.643, 6.004, 16.618], [8.042, 7.474, 17.495], [6.014, 4.101, 12.18], [0.054, 1.351, 16.215], [0.266, 10.528, 13.807], [2.464, 6.238, 16.338], [6.898, 1.38, 22.881], [1.741, 9.582, 21.29], [9.341, 6.502, 16.367], [6.675, 2.925, 21.484], [8.496, 4.198, 21.223], [1.665, 9.322, 17.58], [7.974, 1.864, 15.672], [8.461, 4.103, 18.966], [8.213, 3.037, 11.37], [9.681, 3.102, 14.069], [10.079, 3.475, 19.448], [3.278, 10.754, 19.303], [4.195, 8.059, 14.6], [4.874, 9.264, 19.003], [3.322, 2.872, 21.658], [5.017, 4.183, 21.309], [6.6, 1.091, 16.788], [3.226, 8.343, 19.602], [5.468, 2.358, 16.691], [6.108, 8.153, 14.337], [1.69, 9.922, 19.273], [8.575, 3.759, 17.196], [2.219, 9.99, 15.152], [-0.028, 9.678, 15.986], [5.071, 9.488, 21.101], [8.129, 5.862, 18.876], [6.808, 4.089, 23.224]]}, "run_times": ["melt and quench of 2 cells with the learned potential PET-MAD, 64 runs (186 atoms): 4,592 to 6,851 s each on 4 vCPUs (AMD EPYC).", "r²SCAN relaxation, 128 runs (186 atoms): 148 to 1,033 s each on 16 vCPUs (AMD EPYC, Intel Xeon).", "HSE06 single point, 4 runs (186 atoms): 611 to 1,264 s each on 16 vCPUs (AMD EPYC, Intel Xeon)."]}